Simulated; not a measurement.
{"formula": "Ca3Mg2In4", "space_group": "C2/m", "property": "Bader charges", "method": {"name": "r²SCAN, with Bader's analysis of the density", "program": "our DFT code", "known_error": "In our tests on over 100 crystals, our DFT code's and VASP's mean charges of an element differed by 0.01 e in the median, and by about 0.3 e at most, in perchlorates, where our DFT code's match a calculation with all the electrons."}, "notes": ["Sites are numbered by element in the order of the structure's list, and are given only where an element's atoms differ by 0.05 e or more.", "A Bader charge is not an oxidation state: in a salt it's usually smaller, and in an alloy it also counts how the atoms share the space.", "Our own script averages the atoms' charges, and gives any maximum of the density on a bond between two like atoms of a non-metal or metalloid to those atoms.", "Electrons between the atoms, as in an electride, count as an atom's unless the density has a maximum there."], "values": {"mean_charges_e": {"Ca": 1.31, "Mg": 1.23, "In": -1.59}, "charges_of_unlike_sites_e": {"Ca1": 1.34, "Ca2": 1.29, "In1": -1.93, "In2": -1.25}, "mean_basin_volumes_Å3": {"Ca": 16.0, "Mg": 11.1, "In": 42.9}}, "structure": {"cell": {"a": 11.42, "b": 5.009, "c": 9.494, "beta": 117.01}, "sites": [["Ca", "2a", 0, 0, 0], ["Ca", "4i", 0.3462, 0, 0.3262], ["Mg", "4i", 0.3513, 0, 0.6791], ["In", "4i", 0.0495, 0, 0.378], ["In", "4i", 0.2504, 0, 0.9144]], "relaxed_in": "r²SCAN", "starting_structure": "a calculated one from the Alexandria database"}, "ground_state": {"method": "r²SCAN", "program": "our DFT code", "energy_above_hull_meV_per_atom": 21, "magnetic_order": "none"}, "run_times": {"this_property": ["Our DFT code, r²SCAN single point with Bader charges (9 atoms, 400 k-points): 11 s on 16 vCPUs (AMD EPYC)."]}}